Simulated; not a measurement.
{"formula": "PuB4O8", "space_group": "C2/c", "property": "band gap", "method": {"name": "HSE06, without phonons or spin–orbit coupling", "program": "dft", "known_error": "We have no test on such magnets, and in our tests on four magnetic dioxides of actinides HSE06 missed the measured gap by 0.3 eV on average."}, "notes": ["The least direct gap is taken within one spin.", "HSE06's band edges were sought on its k-mesh, at points where the ground state's bands lie at or near their edges, and where its own levels pointed to a narrower gap. So a place that symmetry doesn't fix is usually taken from those bands, and is only rough.", "Spin–orbit coupling, which is left out, splits a partly filled f shell, and may change this gap markedly.", "Coordinates of k are in the reciprocal axes of the conventional cell.", "The remaining notes are on the crystal's structure and ground state.", "A partly filled 5f shell has several states in r²SCAN, and a calculation can end in one that is up to 0.1 eV per atom above the lowest, with another gap and another ranking of the magnetic orders.", "r²SCAN puts the filled 5f levels of plutonium too high and the empty ones too low, so the real gap may be much wider than r²SCAN's, as it was by 1.5 to 2 eV in our tests of three dioxides.", "r²SCAN can choose the wrong magnetic order, or give one to a crystal that really has none."], "caution": "The crystal's structure or ground state is in some doubt; see the notes after the results.", "structure": {"cell": {"a": 15.813, "b": 4.228, "c": 7.257, "beta": 114.09}, "sites": [["Pu", "4e", 0, 0.1469, 0.25], ["B", "8f", 0.1399, 0.3121, 0.9963], ["B", "8f", 0.1947, 0.1971, 0.7039], ["O", "8f", 0.0516, 0.2265, 0.9975], ["O", "8f", 0.1314, 0.1936, 0.8018], ["O", "8f", 0.1539, 0.3511, 0.5107], ["O", "8f", 0.2166, 0.1441, 0.1688]], "relaxed_in": "r²SCAN", "starting_structure": "a guess, made by putting other elements into another crystal's structure, and relaxing or resizing it with learned potentials"}, "values": {"band_gap_eV": 2.98, "gap_type": "indirect", "valence_top_at": "near k = (1.04, 0.22, −0.08)", "conduction_bottom_at": "zone-boundary point k = (0.5, 0.5, −0.5)", "least_direct_gap_eV": 3.02, "least_direct_gap_at": "near k = (1.04, 0.22, −0.08)", "band_gap_with_spin_orbit_eV": null}, "ground_state": {"method": "r²SCAN", "program": "dft", "energy_above_hull_meV_per_atom": 6, "band_gap_eV": 1.4, "band_gap_with_spin_orbit_eV": 1.41, "magnetic_order": "ferromagnetic", "kind_of_order_is_decided_in_this_method": false}, "notes_on_the_results": {"notes": ["Both edges belong to the majority spin.", "HSE06 with spin–orbit coupling isn't set up here for magnets. The change that the coupling makes in r²SCAN would leave a gap of 2.99 eV, but what it does to this partly filled shell there needn't hold in HSE06.", "The remaining notes are on the crystal's structure and ground state.", "The ground state's moments on plutonium are the spins alone, without the orbital moments that spin–orbit coupling brings. The real moments on plutonium, and their order, may be quite different, or they may vanish.", "The magnetic order is undecided, since an order that lay near or below parallel spins in rougher runs has no final run on this structure.", "A distortion to a lower symmetry strains the crystal by up to 0.2% and shifts atoms by up to 0.03 Å, which is averaged out in the structure that is given."]}, "run_times": {"this_property": ["HSE06 single point with band energies, 2 runs (26 atoms, 45 k-points, bands at 10 k-points, spin-polarised): 15 to 16 min each on 16 vCPUs (Intel Xeon).", "PBEsol+U single point, 2 runs (26 atoms, 12 k-points, spin-polarised): 28 to 56 s each on 4 vCPUs (Intel Xeon).", "PBEsol+U search for the lowest filling of the orbitals (26 atoms, 12 k-points, spin-polarised, light settings): 2.0 min on 4 vCPUs (Intel Xeon).", "Together these used 8.3 vCPU-hours."]}}